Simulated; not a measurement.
{"formula": "Li2PbSiSe3S", "space_group": "Cm", "property": "refractive index and optical absorption", "method": {"name": "r²SCAN by independent particles, moved to HSE06's gap, without excitons, local fields, phonons or spin–orbit coupling", "program": "dft", "known_error": "In our tests on 54 crystals with direct gaps over 1.2 eV, it missed the refractive index measured below the gap by 3% on average, while Abbe numbers were about a quarter too high, and absorption near the edge was often only half the measured."}, "notes": ["If p, d or f levels of Pb form a band edge, spin–orbit coupling mixes them, which can brighten a weak or forbidden transition, though not one that parity forbids, and can shrink the spread between polarisations.", "The onsets share the error of HSE06's gap. In our tests on 56 compounds of Tl, Pb or Bi, HSE06 without spin–orbit coupling missed the measured gap by 0.5 eV on average, and was usually too wide.", "Coordinates of k are in the reciprocal axes of the conventional cell.", "The remaining notes are on the crystal's structure and ground state.", "The gap in r²SCAN is typically 20 to 30% too narrow, by our tests.", "With spin–orbit coupling a gap in r²SCAN is usually too narrow, so it needn't be nearer the real one than the gap without."], "caution": "Some of these results are doubtful; see the notes after them.", "values": {"refractive_index_at_long_wavelengths": 2.64, "electronic_permittivity": 6.98, "refractive_index_at_589_nm": 2.94, "refractive_index_at_589_nm_by_polarisation": {"at 60° from c": 2.79, "at 19° from a": 2.95, "along b": 3.08}, "birefringence_at_long_wavelengths": 0.164, "birefringence_at_589_nm": 0.292, "abbe_number": null, "onset_of_direct_absorption_at_1_per_μm_eV": 2.65, "onset_above_band_gap_eV": 0.09, "onset_of_direct_absorption_at_10_per_μm_eV": 2.82, "direct_absorption_at_589_nm_per_μm": 0, "efficiency_of_an_ideal_solar_cell_0.5_μm_thick_by_direct_absorption_percent": 9.3}, "structure": {"cell": {"a": 8.153, "b": 9.541, "c": 6.202, "beta": 130.46}, "sites": [["Li", "4b", 0, 0.2422, 0], ["Pb", "2a", 0.4722, 0, 0.4612], ["Si", "2a", 0.9968, 0, 0.5253], ["Se", "2a", 0.6393, 0, 0.1348], ["Se", "4b", 0.1472, 0.1954, 0.507], ["S", "2a", 0.0401, 0, 0.9034]], "relaxed_in": "r²SCAN", "starting_structure": "a calculated one from the Open Quantum Materials Database"}, "ground_state": {"method": "r²SCAN", "program": "dft", "energy_above_hull_meV_per_atom": 14, "magnetic_order": "none"}, "notes_on_the_results": {"notes": ["Every transition is moved up by 0.35 eV, which makes the least direct gap 2.63 eV, as in HSE06. The band gap in HSE06 is 2.56 eV, and without phonons nothing is absorbed between the two.", "The transition across r²SCAN's least direct gap, at a point near k = (0.19, 0.7, 0.24), is weak: its Kane energy 2|p|²/m is 0.90 eV, as a mean over polarisations. The first transition at that point whose mean Kane energy is 1 eV or more lies 0.67 eV higher.", "Some polarisation reaches 1 per μm at 2.63 eV, and at 2.71 eV all of them do, a spread of 0.08 eV. The first polarisation lies along b and the last at 26° from a, 90° apart.", "Up to 10 eV, the mean ε₂, smoothed by 0.1 eV, has peaks of 9.2 at 3.9 eV and 7.9 at 7.1 eV.", "The mean index rises by 0.3744 from 656 to 486 nm, for an Abbe number of 5.2, which doesn't count, since the crystal absorbs at or near those wavelengths.", "Sunlight (AM1.5G) offers 5.5 mA/cm² above the band gap of 2.56 eV, of which a film 500 nm thick on a mirror, with no reflection at its front, absorbs 4.5 by direct transitions. With only the radiative loss of a perfect absorber with that gap, a film's efficiency would be 9.3%.", "Spin–orbit coupling, which is left out, narrows the least direct gap by 0.80 eV, and may move the onsets by as much. The absorption at 589 nm could then be much stronger. A solar cell's efficiency could be far from this one."]}, "run_times": {"this_property": ["HSE06 single point with band energies (8 atoms, 60 k-points, bands at 8 k-points): 12 s on 16 vCPUs (AMD EPYC).", "r²SCAN single point with independent-particle optics (8 atoms, 90 k-points, 74 bands, k·p interpolation between the k-points): 27 s on 4 vCPUs (AMD EPYC).", "r²SCAN single point with independent-particle optics (8 atoms, 90 k-points, 1 k-point for the optics, 15 empty bands): 21 s on 4 vCPUs (AMD EPYC).", "Together these used 6.4 vCPU-minutes."]}}